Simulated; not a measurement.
{"molecule": "BMe(NMe2)", "what": "The cross section and rate for the ionisation of (dimethylamido)(methyl)boron by electrons, with its polarisability, in the gas", "formula": "C3H9BN", "ligands": {"Me": "methyl", "NMe2": "dimethylamido"}, "about": "Each species is calculated as one molecule in vacuum, in its lowest form found. Molecules are chosen to fill series, and some have never been made.", "series": ["The ions of MMe(NMe2), in the gas", "The ions of B(NMe2)X, in the gas", "The ions of BMeX, in the gas", "The ions of BMeₙ(NMe2), in the gas", "The ions of BMe₂₋ₙ(NMe2)ₙ, in the gas", "The ions of BMe(NMe2)ₙ, in the gas"], "method": {"structure": "The lowest form found of the neutral, a doublet, from starts that the learned potential OrbMol-v2 proposed. It was relaxed in ωB97X-D3(BJ), in PySCF.", "cross_section": "The binary-encounter-Bethe (BEB) model of Kim and Rudd (Phys. Rev. A 50, 3954), a formula with no fitted constant, on the binding and kinetic energies of Hartree–Fock orbitals from PySCF 2.15.1. Those are in def2-TZVP. The level with the largest share (100%) of the orbital that ωB97X-D3(BJ)'s ion lacks is moved to ωB97M-V's vertical ionisation energy, as is any that lies above that, and the others keep Hartree–Fock's energies, which are often too deep. The rates depend strongly on those levels, so they're rougher than the peak. It's the total over all the ions that a collision gives, but leaves out excitation followed by autoionisation. Orbitals of like energies are listed together.", "on_G₀W₀'s_levels": "The same sum, on ωB97X-D3(BJ)'s orbitals in that basis, with their binding energies from PySCF's G₀W₀ (density-fitted, by analytic continuation), and with no level moved. Each estimates a band of the photoelectron spectrum, without spin–orbit coupling, though beyond about 20 eV a real band often breaks up into satellites. Levels that DFT puts deeper than 40 eV only keep DFT's energies, and are marked so. A level's make-up is Löwdin's, in the free atoms' orbitals. Each spin has levels of its own, which only roughly stand for the ion's multiplets.", "dipole_and_polarisability": "ωB97M-V without its VV10 term, in PySCF, with all electrons in x2c-TZVPPall and diffuse functions. The polarisability is the electronic part alone, from the dipole in small static fields."}, "checks_against_measurements": ["On 13 measured peak cross sections of main-group molecules (etchants, CO2 and halides of Si, Ga, Ge and Sn), BEB on Hartree–Fock's levels is off by a mean of 1.54 Å² (20.6%), and it misses the limits that were set beforehand (20% in values, 50% in their differences, and 85% of those with the right sign). Its mean signed error is -9.8%, and its largest is 3.71 Å². Its differences between related molecules are 38% off, and 10 of the 11 that are clearly not zero have the right sign. On those 13, BEB on G₀W₀'s levels is off by 22.7%, and misses the limits too. On 7 more (alcohols, oxides of nitrogen and C2H2), which are too few to judge, the two are off by 12.5% and 20.6%, or 16.1% and 19.5% with a rough value for SiMe4.", "The rates, and the cross sections away from the peak, aren't checked.", "On 240 measured photoelectron bands up to 20 eV, of 50 small closed-shell molecules with no metal (matched in order), G₀W₀ is off by a mean of 0.24 eV (1.6%) and at most 1.0 eV, which passes the limit of 3% that was set beforehand. On 58 measured first bands of closed shells, many with heavy atoms, G₀W₀ is off by a mean of 0.15 eV (1.3%) and at most 0.5 eV, which passes the limit of 3% that was set beforehand. Radicals' aren't checked.", "On 16 measured polarisabilities (of hydrides, halides, three metallocenes and OsO4), ωB97M-V is off by a mean of 0.31 Å³ (3.6%), which passes the limit of 6% that was set beforehand, as do its trends. It had no case like this one, so this counts as unchecked."], "vertical_ionisation_energy_eV": {"ωB97M-V": 6.84, "PBE0-D3(BJ)": 7.05, "r²SCAN-D4": 7.11, "B2GP-PLYP-D3(BJ)": 6.93, "CCSD(T)": 6.97}, "Hartree–Fock_orbitals_[binding_eV,kinetic_eV,electrons]": [[8.1, 26.8, 1, "moved to the ionisation energy"], [10.2, 37.9, 1], [10.5, 39.7, 1], [13.2, 35.0, 1], [13.6, 35.7, 1], [14.1, 31.9, 2], [14.6, 28.4, 2], [14.8, 26.2, 4], [14.9, 31.4, 1], [15.4, 29.1, 1], [16.8, 33.6, 2], [17.1, 26.4, 2], [18.5, 34.9, 2], [23.7, 39.7, 2], [25.4, 34.4, 2], [26.1, 36.3, 2], [33.0, 48.2, 2], [206.3, 296.7, 2], [305.7, 435.9, 6], [423.3, 601.8, 2]], "BEB_cross_section_Å²": {"8 eV": 0.215, "10 eV": 0.575, "12 eV": 1.05, "15 eV": 1.9, "20 eV": 4.57, "30 eV": 8.59, "50 eV": 12.0, "70 eV": 12.7, "100 eV": 12.3, "200 eV": 9.69, "500 eV": 5.66, "1000 eV": 3.42}, "its_peak": {"eV": 74, "Å²": 12.7}, "BEB_rate_coefficient_for_Maxwellian_electrons_m³_per_s": {"kT = 2 eV": {"value": 7e-16, "with_the_methods'_highest_and_lowest_ionisation_energies": [6e-16, 7e-16]}, "kT = 3 eV": {"value": 3.7e-15, "with_the_methods'_highest_and_lowest_ionisation_energies": [3.3e-15, 3.7e-15]}, "kT = 5 eV": {"value": 1.9e-14, "with_the_methods'_highest_and_lowest_ionisation_energies": [1.8e-14, 1.9e-14]}, "kT = 10 eV": {"value": 8.9e-14, "with_the_methods'_highest_and_lowest_ionisation_energies": [8.7e-14, 8.9e-14]}}, "on_G₀W₀'s_levels": {"G₀W₀_levels_[binding_eV,kinetic_eV,electrons,make-up]": [[7.2, 27.1, 1, "61% B 2p"], [9.7, 39.6, 2, "60% N 2p, 20% H 1s"], [12.3, 36.1, 1, "54% C 2p"], [12.6, 36.5, 1, "51% C 2p"], [13.4, 32.2, 2, "55% C 2p, 36% H 1s"], [13.8, 29.4, 2, "56% C 2p, 33% H 1s"], [14.1, 26.9, 4, "58% C 2p, 37% H 1s"], [14.1, 31.4, 1, "52% C 2p, 28% H 1s"], [14.4, 30.3, 1, "53% C 2p, 25% H 1s"], [15.7, 34.8, 2, "46% C 2p, 30% N 2p"], [16.0, 26.7, 2, "49% C 2p, 24% H 1s"], [17.1, 35.2, 2, "36% C 2p, 32% N 2p"], [21.2, 40.9, 2, "30% H 1s, 28% C 2s"], [22.5, 35.1, 2, "48% C 2s, 32% H 1s"], [23.3, 37.5, 2, "47% C 2s, 30% H 1s"], [28.3, 48.9, 2, "46% N 2s, 21% C 2s"], [186.0, 296.2, 2, "99% B 1s", "DFT's"], [279.8, 435.5, 6, "99% C 1s", "DFT's"], [392.4, 601.3, 2, "100% N 1s", "DFT's"]], "BEB_cross_section_Å²": {"8 eV": 0.122, "10 eV": 0.476, "12 eV": 1.0, "15 eV": 2.17, "20 eV": 5.22, "30 eV": 9.66, "50 eV": 13.2, "70 eV": 13.8, "100 eV": 13.4, "200 eV": 10.5, "500 eV": 6.08, "1000 eV": 3.67}, "its_peak": {"eV": 72, "Å²": 13.8}, "BEB_rate_coefficient_for_Maxwellian_electrons_m³_per_s": {"kT = 2 eV": 6.2e-16, "kT = 3 eV": 3.7e-15, "kT = 5 eV": 2e-14, "kT = 10 eV": 9.9e-14}, "agreement": "Its first level, at 7.23 eV, is 6% above ωB97M-V's vertical ionisation energy. Its peak is 9% above that on Hartree–Fock's levels, and its rate at kT = 3 eV is 1% above theirs."}, "in_ωB97M-V": {"dipole_moment_D": 1.94, "mean_polarisability_Å³": 10.2}, "atoms_in_ωB97X-D3(BJ)_Å": "B 0.000 0.000 0.000; C -1.005 0.799 -0.909; H -1.137 1.828 -0.528; H -2.001 0.322 -0.911; H -0.674 0.877 -1.955; C 0.865 -1.054 2.092; N -0.137 -0.309 1.343; C -1.289 0.078 2.150; H 1.701 -1.313 1.430; H 0.434 -1.985 2.503; H 1.250 -0.455 2.936; H -0.977 0.716 2.996; H -2.012 0.635 1.542; H -1.792 -0.813 2.565", "run_times": ["ωB97X-D3(BJ) relaxations of a neutral species, with its vibrations, and its single points in four functionals and with spin–orbit coupling, and its ions at that structure, its Hartree–Fock orbitals and its dipole in small fields, in PySCF (14 atoms): 718 s on 4 vCPUs (AMD EPYC).", "ωB97X-D3(BJ) single points of a neutral and its cation, with the neutral's Hartree–Fock orbitals and G0W0 levels, in PySCF (14 atoms): 57 s on 4 vCPUs (AMD EPYC)."]}